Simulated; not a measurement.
{"formula": "Y2Ni3IrGe4", "space_group": "P-4m2", "property": "Bader charges", "method": {"name": "r²SCAN, with Bader's analysis of the density", "program": "our DFT code", "known_error": "In our tests on over 100 crystals, our DFT code's and VASP's mean charges of an element differed by 0.01 e in the median, and by about 0.3 e at most, in perchlorates, where our DFT code's match a calculation with all the electrons."}, "notes": ["Sites are numbered by element in the order of the structure's list, and are given only where an element's atoms differ by 0.05 e or more.", "A Bader charge is not an oxidation state: in a salt it's usually smaller, and in an alloy it also counts how the atoms share the space.", "Our own script averages the atoms' charges, and gives any maximum of the density on a bond between two like atoms of a non-metal or metalloid to those atoms.", "Electrons between the atoms, as in an electride, count as an atom's unless the density has a maximum there.", "The values leave out spin–orbit coupling."], "caution": "The crystal's structure or ground state is in some doubt; see the notes after the results.", "values": {"mean_charges_e": {"Y": 1.75, "Ni": -0.48, "Ir": -1.16, "Ge": -0.23}, "charges_of_unlike_sites_e": {"Ni1": -0.14, "Ni2": -0.65}, "mean_basin_volumes_Å3": {"Y": 14.9, "Ni": 14.3, "Ir": 21.7, "Ge": 16.8}}, "structure": {"cell": {"a": 4.056, "c": 9.808}, "sites": [["Y", "2g", 0, 0.5, 0.2563], ["Ni", "1a", 0, 0, 0], ["Ni", "2g", 0, 0.5, 0.6232], ["Ir", "1b", 0.5, 0.5, 0], ["Ge", "1c", 0.5, 0.5, 0.5], ["Ge", "1d", 0, 0, 0.5], ["Ge", "2g", 0, 0.5, 0.8599]], "relaxed_in": "r²SCAN", "starting_structure": "a calculated one from the Alexandria database"}, "ground_state": {"method": "r²SCAN", "program": "our DFT code", "energy_above_hull_meV_per_atom": 15, "magnetic_order": "antiferromagnetic", "kind_of_order_is_decided_in_this_method": false}, "notes_on_the_results": {"notes": ["The remaining notes are on the crystal's structure and ground state.", "The magnetic order is undecided, since the lowest states are too close to rank with confidence. DFT often gives a metal weak moments that the real one lacks, so this one's may not be real."]}, "run_times": {"this_property": ["Our DFT code, r²SCAN single point with Bader charges (20 atoms, 288 k-points, spin-polarised): 1.9 min on 16 vCPUs (AMD EPYC)."]}}